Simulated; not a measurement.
{"formula": "Ag2NiInF8", "space_group": "P2/m", "property": "magnetic ground state among collinear orders", "method": {"name": "r²SCAN+U (U = 2.4 eV on Ni)", "program": "dft", "known_error": "On oxides and halides with a U in our tests, it told rightly whether a magnet has a net moment or is an antiferromagnet in 158 of 184, missed measured ordered moments by 0.3 μB on average, and gave an order to 10 of 11 that really have none. Its competing phases and elements may have used one too. Put on one zero, their energies agreed within 0.13 meV per atom in nine of ten, but about one magnetic run in fifty ended in another state."}, "notes": ["The moments are spins alone, and a site's is that within a sphere whose radius is about 0.4 of its atom's shortest bond.", "A label such as F1 counts that element's sites, in the structure's order.", "The polarisation is averaged over about 0.1 eV."], "caution": "Some of these results are doubtful; see the notes after them.", "values": {"magnetic_order": "ferrimagnetic", "kind_of_order_is_decided_in_this_method": false, "net_moment_μB_per_formula_unit": 1.0, "magnetisation_T": 0.068, "site_moments_μB": {"Ag": -0.31, "Ni": 1.7, "F1": -0.06, "F2": -0.07}, "spin_polarisation_at_fermi_level_percent": 100, "whole_band_gap_of_the_insulating_spin_eV": 2.83, "list_of_orders": [{"order": "parallel spins on Ni with Ag opposed", "energy_meV_per_magnetic_atom": -39}, {"order": "spins opposed in all of the Ni–Ni pairs at 5.09 Å, all at 5.16 Å and none at 6.55 Å", "energy_meV_per_magnetic_atom": -38}, {"order": "spins opposed in all of the Ni–Ni pairs at 5.09 Å, all at 5.16 Å and all at 6.55 Å", "energy_meV_per_magnetic_atom": -23}, {"order": "spins opposed in none of the Ni–Ni pairs at 5.09 Å, all at 5.16 Å and all at 6.55 Å", "energy_meV_per_magnetic_atom": -21}, {"order": "parallel spins", "energy_meV_per_magnetic_atom": 0}]}, "structure": {"cell": {"a": 5.146, "b": 6.497, "c": 5.175, "beta": 93.87}, "sites": [["Ag", "2i", 0, 0.2341, 0], ["Ni", "1g", 0.5, 0, 0.5], ["In", "1h", 0.5, 0.5, 0.5], ["F", "2m", 0.2554, 0, 0.1965], ["F", "2n", 0.2282, 0.5, 0.1782], ["F", "4o", 0.3074, 0.246, 0.6474]], "relaxed_in": "r²SCAN+U (U = 2.4 eV on Ni)", "starting_structure": "a calculated one from the Alexandria database"}, "ground_state": {"method": "r²SCAN+U", "program": "dft", "energy_above_hull_meV_per_atom": 46}, "notes_on_the_results": {"notes": ["By their coarse meshes of k-points, the list's energies can be several meV off.", "The magnetic order is undecided, since the lowest states are too close to rank with confidence. One of them has opposed spins and no net moment, and the values are for another.", "This is the lowest state found from ten collinear starts. The list's distances and energies, per Ni, are from rougher runs with fewer k-points, on the structure relaxed from parallel spins. With the two compared states relaxed and with the full k-points, the best other state lies within 0.1 meV per Ni of it. The list leaves out further states, from −21 up.", "The electrons with a U may settle in several states, and this is the lowest that a search found in this cell.", "The ground state's Fermi level lies about 0.2 eV below a gap of about 2.1 eV, with 1 hole between them for every 12 atoms. It is a half-metal, with its gap in the minority spin.", "The crystal comes out as a metal with its U, which suits insulators: a U favours moments, and an order of charges or orbitals that would open a gap can be missed."]}}